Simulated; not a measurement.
{"formula": "C14H19NO3S", "space_group": "P-1", "property": "electric field gradients and quadrupole couplings", "method": {"name": "r²SCAN+rVV10", "program": "dft", "known_error": "In our tests on 74 crystals, 83 quadrupole couplings of various elements lay typically 10% from the measured ones, and within 25% four times in five, though small ones can be far off."}, "notes": ["The gradients are for atoms at rest. Vzz is the tensor's principal value of largest size. A coupling is the size of eQVzz/h, for the isotope's tabulated quadrupole moment Q (Stone, IAEA, INDC(NDS)-0833, 2021). A site's number counts its element's sites in the structure's order.", "Our tests had no ²H, and no ¹⁴N in a molecule. Where water or a CH₃, NH₃ or NH₄ group turns, a measured coupling is an average, and can be far smaller.", "The remaining notes are on the crystal's structure and ground state.", "In a crystal of molecules, the gap in r²SCAN+rVV10 was typically 35 to 45% narrower than by G₀W₀ in our tests."], "caution": "Some of these results are doubtful; see the notes after them.", "structure": {"cell": {"a": 5.25, "b": 10.731, "c": 11.139, "alpha": 94.86, "beta": 90, "gamma": 91.59}, "sites": [["C", "2i", -0.0024, 0.1956, 0.4177], ["C", "2i", 0.0636, 0.9951, 0.7674], ["C", "2i", 0.0732, 0.6936, 0.0428], ["C", "2i", 0.1059, 0.095, 0.8696], ["C", "2i", 0.1158, 0.8179, 0.1179], ["C", "2i", 0.1223, 0.9966, 0.3211], ["C", "2i", 0.152, 0.093, 0.4132], ["C", "2i", 0.1911, 0.7949, 0.6687], ["C", "2i", 0.1877, 0.7765, 0.2406], ["C", "2i", 0.2201, 0.8903, 0.7608], ["C", "2i", 0.2386, 0.4909, 0.3511], ["C", "2i", 0.2851, 0.6122, 0.0849], ["C", "2i", 0.2947, 0.886, 0.3213], ["C", "2i", 0.4371, 0.2124, 0.1542], ["H", "2i", 0.024, 0.269, 0.4898], ["H", "2i", 0.0154, 0.7375, 0.2819], ["H", "2i", 0.0811, 0.7013, 0.9457], ["H", "2i", 0.1129, 0.3466, 0.9348], ["H", "2i", 0.0957, 0.5506, 0.3953], ["H", "2i", 0.1388, 0.0511, 0.953], ["H", "2i", 0.152, 0.434, 0.2755], ["H", "2i", 0.2174, 0.516, 0.0935], ["H", "2i", 0.2812, 0.1496, 0.854], ["H", "2i", 0.2824, 0.8679, 0.0836], ["H", "2i", 0.3125, 0.7148, 0.6633], ["H", "2i", 0.2955, 0.0863, 0.4822], ["H", "2i", 0.3215, 0.4315, 0.4148], ["H", "2i", 0.317, 0.8617, 0.4138], ["H", "2i", 0.3214, 0.1979, 0.0731], ["H", "2i", 0.3146, 0.2137, 0.2335], ["H", "2i", 0.4483, 0.6089, 0.0244], ["H", "2i", 0.455, 0.6991, 0.8452], ["H", "2i", 0.4848, 0.9124, 0.2902], ["O", "2i", 0.3352, 0.4919, 0.768], ["O", "2i", 0.3979, 0.891, 0.8498], ["O", "2i", 0.4196, 0.3333, 0.5979], ["N", "2i", 0.3659, 0.6754, 0.2039], ["S", "2i", 0.4877, 0.5873, 0.2995]], "relaxed_in": "r²SCAN+rVV10", "starting_structure": "a measured one from the Crystallography Open Database"}, "values": {"sites": {"C1": {"Vzz_1e21_V_per_m2": 2.86, "asymmetry": 0.18}, "C2": {"Vzz_1e21_V_per_m2": 1.68, "asymmetry": 0.53}, "C3": {"Vzz_1e21_V_per_m2": 0.79, "asymmetry": 0.73}, "C4": {"Vzz_1e21_V_per_m2": 0.58, "asymmetry": 0.97}, "C5": {"Vzz_1e21_V_per_m2": 0.56, "asymmetry": 0.88}, "C6": {"Vzz_1e21_V_per_m2": 2.65, "asymmetry": 0.39}, "C7": {"Vzz_1e21_V_per_m2": 2.26, "asymmetry": 0.22}, "C8": {"Vzz_1e21_V_per_m2": 1.82, "asymmetry": 0.29}, "C9": {"Vzz_1e21_V_per_m2": 3.38, "asymmetry": 0.09}, "C10": {"Vzz_1e21_V_per_m2": -3.45, "asymmetry": 0.24}, "C11": {"Vzz_1e21_V_per_m2": 1.89, "asymmetry": 0.1}, "C12": {"Vzz_1e21_V_per_m2": 3.38, "asymmetry": 0.14}, "C13": {"Vzz_1e21_V_per_m2": -0.92, "asymmetry": 0.76}, "C14": {"Vzz_1e21_V_per_m2": 4.52, "asymmetry": 0.01}, "H1": {"Vzz_1e21_V_per_m2": 2.93, "asymmetry": 0.05, "isotope": "2H", "quadrupole_coupling_size_MHz": 0.202, "highest_NQR_line_MHz": 0.154}, "H2": {"Vzz_1e21_V_per_m2": 2.5, "asymmetry": 0.05, "isotope": "2H", "quadrupole_coupling_size_MHz": 0.173, "highest_NQR_line_MHz": 0.132}, "H3": {"Vzz_1e21_V_per_m2": 2.77, "asymmetry": 0.02, "isotope": "2H", "quadrupole_coupling_size_MHz": 0.192, "highest_NQR_line_MHz": 0.145}, "H4": {"Vzz_1e21_V_per_m2": 2.7, "asymmetry": 0.01, "isotope": "2H", "quadrupole_coupling_size_MHz": 0.186, "highest_NQR_line_MHz": 0.14}, "H5": {"Vzz_1e21_V_per_m2": 2.8, "asymmetry": 0.04, "isotope": "2H", "quadrupole_coupling_size_MHz": 0.193, "highest_NQR_line_MHz": 0.147}, "H6": {"Vzz_1e21_V_per_m2": 2.74, "asymmetry": 0.02, "isotope": "2H", "quadrupole_coupling_size_MHz": 0.19, "highest_NQR_line_MHz": 0.143}, "H7": {"Vzz_1e21_V_per_m2": 2.81, "asymmetry": 0.04, "isotope": "2H", "quadrupole_coupling_size_MHz": 0.194, "highest_NQR_line_MHz": 0.148}, "H8": {"Vzz_1e21_V_per_m2": 2.7, "asymmetry": 0.07, "isotope": "2H", "quadrupole_coupling_size_MHz": 0.187, "highest_NQR_line_MHz": 0.144}, "H9": {"Vzz_1e21_V_per_m2": 2.63, "asymmetry": 0.03, "isotope": "2H", "quadrupole_coupling_size_MHz": 0.182, "highest_NQR_line_MHz": 0.138}, "H10": {"Vzz_1e21_V_per_m2": 2.61, "asymmetry": 0.01, "isotope": "2H", "quadrupole_coupling_size_MHz": 0.18, "highest_NQR_line_MHz": 0.136}, "H11": {"Vzz_1e21_V_per_m2": 2.94, "asymmetry": 0.1, "isotope": "2H", "quadrupole_coupling_size_MHz": 0.203, "highest_NQR_line_MHz": 0.158}, "H12": {"Vzz_1e21_V_per_m2": 2.9, "asymmetry": 0.08, "isotope": "2H", "quadrupole_coupling_size_MHz": 0.201, "highest_NQR_line_MHz": 0.154}, "H13": {"Vzz_1e21_V_per_m2": 2.68, "asymmetry": 0.03, "isotope": "2H", "quadrupole_coupling_size_MHz": 0.185, "highest_NQR_line_MHz": 0.14}, "H14": {"Vzz_1e21_V_per_m2": 2.73, "asymmetry": 0.04, "isotope": "2H", "quadrupole_coupling_size_MHz": 0.188, "highest_NQR_line_MHz": 0.143}, "H15": {"Vzz_1e21_V_per_m2": 2.83, "asymmetry": 0.09, "isotope": "2H", "quadrupole_coupling_size_MHz": 0.196, "highest_NQR_line_MHz": 0.151}, "H16": {"Vzz_1e21_V_per_m2": 2.65, "asymmetry": 0.08, "isotope": "2H", "quadrupole_coupling_size_MHz": 0.183, "highest_NQR_line_MHz": 0.141}, "H17": {"Vzz_1e21_V_per_m2": 2.76, "asymmetry": 0.04, "isotope": "2H", "quadrupole_coupling_size_MHz": 0.191, "highest_NQR_line_MHz": 0.145}, "H18": {"Vzz_1e21_V_per_m2": 2.63, "asymmetry": 0.09, "isotope": "2H", "quadrupole_coupling_size_MHz": 0.182, "highest_NQR_line_MHz": 0.14}, "H19": {"Vzz_1e21_V_per_m2": 2.74, "asymmetry": 0.03, "isotope": "2H", "quadrupole_coupling_size_MHz": 0.189, "highest_NQR_line_MHz": 0.143}, "O1": {"Vzz_1e21_V_per_m2": 11.9, "asymmetry": 0.14, "isotope": "17O", "quadrupole_coupling_size_MHz": 7.35, "highest_NQR_line_MHz": 2.2}, "O2": {"Vzz_1e21_V_per_m2": 17.3, "asymmetry": 0.69, "isotope": "17O", "quadrupole_coupling_size_MHz": 10.7, "highest_NQR_line_MHz": 2.98}, "O3": {"Vzz_1e21_V_per_m2": 11.7, "asymmetry": 0.17, "isotope": "17O", "quadrupole_coupling_size_MHz": 7.25, "highest_NQR_line_MHz": 2.16}, "N": {"Vzz_1e21_V_per_m2": -11.2, "asymmetry": 0.11, "Vzz_axis": "at 77° to its shortest bond (to C)", "isotope": "14N", "quadrupole_coupling_size_MHz": 5.55, "highest_NQR_line_MHz": 4.32}, "S": {"Vzz_1e21_V_per_m2": 3.38, "asymmetry": 0.26, "isotope": "33S", "quadrupole_coupling_size_MHz": 5.67, "highest_NQR_line_MHz": 2.87}}}, "ground_state": {"method": "r²SCAN+rVV10", "program": "dft", "energy_above_hull_meV_per_atom": 169, "magnetic_order": "none"}, "notes_on_the_results": {"notes": ["By Löwdin's projections, N's p orbital along the axis of Vzz holds 1.73 electrons, and the two across it 1.18 each on average. These counts move charge from anions to cations, so they compare only between sites with like neighbours, and to about 0.03 electron. In our tests such counts followed large changes of a gradient, but not always those of about 10%.", "Where the asymmetry is near 1, Vzz's sign and axis say little."]}, "run_times": {"this_property": ["r²SCAN+rVV10 single point with electric field gradients (76 atoms, 63 k-points): 27 s on 16 vCPUs (AMD EPYC).", "r²SCAN+rVV10 single point (76 atoms, 63 k-points): 44 s on 16 vCPUs (AMD EPYC).", "Together these used 19 vCPU-minutes."]}}